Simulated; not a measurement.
{"property": "XPS core-level shifts at a defect", "host": "Hf₀.₅Zr₀.₅O₂ in hafnia's polar orthorhombic form, with Hf and Zr in alternate (001) planes", "formula": "HfZrO4", "space_group": "Pc", "defect": "Ga on a site of Hf next to Ti on a site of Hf", "symbol": "Ga_Hf–Ti_Hf(-1)", "charge": -1, "series": ["Core-level shifts of Ga in Hf₀.₅Zr₀.₅O₂ in hafnia's polar orthorhombic form, with Hf and Zr in alternate (001) planes", "Core-level shifts of Ti in Hf₀.₅Zr₀.₅O₂ in hafnia's polar orthorhombic form, with Hf and Zr in alternate (001) planes", "Core-level shifts of the host's atoms around a guest on a site of Hf next to Ti on a site of Hf in Hf₀.₅Zr₀.₅O₂ in hafnia's polar orthorhombic form, with Hf and Zr in alternate (001) planes"], "method": "Every value is calculated by DFT, and not measured, in the plane-wave PAW program VASP 6.6.1. The cell has 144 sites, on a lattice from r²SCAN in our DFT code, with one mean-value k-point, a cutoff of 410 eV, a finer grid for the density than usual and the PAW files Ga_d_GW, Hf_sv_GW, O, Ti_sv and Zr_sv. The start is the lowest state of this charge in an earlier search of many sites, shapes and spins, in r²SCAN and HSE06. Its relaxation is in the meta-GGA r²SCAN, as a closed shell. That state's bonds, charges and core levels are used to choose at most three atoms, within 5.5 Å of the defect. On that structure, r²SCAN, the screened hybrid HSE06 and the GGA PBEsol give each one's binding energy as the difference of two total energies (ΔSCF), without and with a whole core hole. Its electron leaves the cell, the valence electrons relax, and the atoms and the other core electrons are held. The hole has no spin, and there is no spin–orbit coupling. Such an energy holds a constant of the PAW file, so only its shift is given, from a reference in the same supercell. Our own code aligns each cell with the perfect one by its far atoms' core levels, and takes out the potential of a charged defect's images, as Kumagai and Oba's point charges (Phys. Rev. B 89, 195205) in the crystal's calculated static permittivity. Bader charges are from critic2, with the smooth valence density summed in the whole density's basins, so they can differ from all-electron ones. The warm-ups start from neutral atoms' density, which in a charged cell draws a harmless warning from VASP's mixer (BRMIX).", "definitions": "A positive shift is to a higher binding energy. It's that between two peaks of one sample, with one Fermi level, in the limit of few defects. A defect that moves the Fermi level also moves all the peaks together, which isn't counted. A charged defect's own potential is counted, with no screening by free carriers or by a nearby defect of the other sign. The initial-state part is from the Kohn–Sham core level in the ground state, and the screening part is the rest, which is negative where the electrons screen the hole better than at the reference. The final state is the one that an SCF with a closed shell reached, and there are no satellites, widths or intensities. Few atoms lie beside a dilute defect, so a shift doesn't show that its peak could be seen. A small v is a vacancy.", "lab_check": "This method missed its lab check, whose mark was a mean miss of 25%. On 36 shifts of a host's atom with one or two known bonds changed, r²SCAN's mean miss was 0.63 eV, or 56% of the measured shifts' mean size (59% in HSE06 and 52% in PBEsol). Of the 34 that were measured at 0.3 eV or more, it gave 33 the right sign and 1 almost no shift, but it gave the smaller shift of Si–H in silicon the wrong sign. All are lines of O, C, Si, Ge or As, so no metal's line was checked, and none was measured at a lone defect in a bulk crystal. They are of the same bond at a surface, at an interface or in a film, where its strain, screening and charge differ. Our shift was too large in 13 of the 14 where our defect was charged (mostly O–H), and too small in 15 of the 22 where it was neutral. On 6 shifts between two forms of a guest, mostly in heavily doped or implanted samples, r²SCAN's mean miss was 2.55 eV (89%), with every sign right. Most of that miss is from two shifts in SiO₂ between forms of opposite charge, which it made about 2.5 times too large.", "known_error": "In our tests in r²SCAN, a cell about twice as large moved 35 shifts at 16 charged defects by a mean 0.02 eV (1.5% of their mean size) and at most 0.08, and 12 shifts at 6 neutral ones by a mean 0.04 eV (6%) and at most 0.15, at a deep defect in silicon. A cutoff of 600 eV with harder PAW files for the light elements moved 20 shifts by a mean 0.01 eV (0.7%). Like atoms' core levels in the perfect cells differ by up to 0.04 eV, and mostly by under 0.01, so a shift of under 0.1 eV means little. Searching 61 defects again, with three times the random moves, found a lower state at 7 of their 183 stable charges (4%).", "lines": [{"line": "Ga 2p", "atom": "Ga1", "which": "the defect's own Ga", "neighbours_in_r²SCAN": "6 O at 1.91 to 2.35 Å", "Bader_charge_in_r²SCAN_e": 1.97, "against": "the line of Ga_Hf(-1) in the same crystal", "shift_eV": {"r²SCAN": 0.11, "HSE06": 0.1, "PBEsol": 0.11}, "agreement_between_methods": "The three methods don't settle the sign, as at least one is within 0.1 eV of zero. They span 0.01 eV, or 9% of their mean size.", "parts_in_r²SCAN_eV": {"initial_state": 0.12, "screening": -0.01}, "alignment_and_images_included_in_r²SCAN_eV": -0.03, "reference_sites_in_r²SCAN": [{"neighbours": "6 O at 1.95 to 2.25 Å", "Bader_charge_e": 1.98}]}, {"line": "Ti 2p", "atom": "Ti2", "which": "the defect's own Ti", "neighbours_in_r²SCAN": "7 O at 1.80 to 2.46 Å", "Bader_charge_in_r²SCAN_e": 2.31, "against": "the line of Ti_Hf(0) in the same crystal", "shift_eV": {"r²SCAN": -0.37, "HSE06": -0.42, "PBEsol": -0.36}, "agreement_between_methods": "The three methods agree on the sign. They span 0.06 eV, or 16% of their mean size.", "parts_in_r²SCAN_eV": {"initial_state": -0.48, "screening": 0.11}, "alignment_and_images_included_in_r²SCAN_eV": -0.2, "reference_sites_in_r²SCAN": [{"neighbours": "7 O at 1.87 to 2.41 Å", "Bader_charge_e": 2.33}]}, {"line": "O 1s", "atom": "O3", "which": "the O whose bonds the defect changes most, or one of several such, which is on or near a site of its own, 1.8 Å from the nearest part of the defect", "neighbours_in_r²SCAN": "1 Ti at 1.80 Å, 1 Zr at 2.19 Å and 1 Ga at 2.35 Å", "Bader_charge_in_r²SCAN_e": -1.18, "against": "the line of O on the same kind of site in the perfect crystal", "shift_eV": {"r²SCAN": -0.3, "HSE06": -0.31, "PBEsol": -0.29}, "shift_from_the_mean_line_of_all_its_sites_eV": {"r²SCAN": -0.52, "HSE06": -0.55, "PBEsol": -0.52}, "agreement_between_methods": "The three methods agree on the sign. They span 0.02 eV, or 7% of their mean size.", "parts_in_r²SCAN_eV": {"initial_state": 0.12, "screening": -0.42}, "alignment_and_images_included_in_r²SCAN_eV": -0.24, "reference_sites_in_r²SCAN": [{"share": 0.25, "neighbours": "2 Hf at 2.12 to 2.24 Å and 2 Zr at 2.15 to 2.26 Å", "Bader_charge_e": -1.34, "shift_from_the_mean_eV": 0.21}, {"share": 0.25, "neighbours": "2 Hf at 2.13 to 2.25 Å and 2 Zr at 2.13 to 2.26 Å", "Bader_charge_e": -1.35, "shift_from_the_mean_eV": 0.23}, {"is_this_atom's": true, "share": 0.25, "neighbours": "2 Hf at 2.04 to 2.13 Å and 1 Zr at 2.17 Å", "Bader_charge_e": -1.33, "shift_from_the_mean_eV": -0.22}, {"share": 0.25, "neighbours": "2 Zr at 2.04 to 2.16 Å and 1 Hf at 2.13 Å", "Bader_charge_e": -1.32, "shift_from_the_mean_eV": -0.22}]}], "structure_in_r²SCAN": {"shape": "One Ga lies on a 7-fold site of Hf, with 6 O at 1.91 to 2.35 Å. One Ti lies on a 7-fold site of Hf, with 7 O at 1.80 to 2.46 Å. Those two atoms are 3.71 Å apart.", "largest_force_eV_per_Å": 0.03, "triplet_above_the_closed_shell_at_this_structure_and_k_point_eV": 3.82, "nearest_and_most_shifted_atoms": {"columns": "atom, x, y and z (Å from the defect's middle), Bader charge (e), and initial-state shift (eV; Ga 2p, Hf 4f, O 1s, Ti 2p and Zr 3d) from its own site in the perfect crystal, or for one of the defect's own atoms from its reference", "rows": ["Ga1 -1.347 -1.276 0.048 +1.97 +0.12", "Ti2 1.347 1.276 -0.048 +2.31 -0.48", "O3 0.478 -0.095 -0.834 -1.18 +0.12", "O4 -2.226 0.208 -0.781 -1.32 -0.04", "O5 -0.809 -0.402 1.715 -1.31 -0.07", "O6 -2.670 -2.320 1.085 -1.33 -0.14", "O7 1.808 0.338 1.640 -1.28 +0.04", "O8 -0.406 -2.501 -1.226 -1.34 -0.07", "O9 -0.018 2.278 1.111 -1.31 -0.12", "O10 2.280 2.629 -1.289 -1.32 -0.08", "O11 3.049 0.331 -0.766 -1.29 -0.08", "O12 2.574 2.705 1.205 -1.33 -0.23", "O13 -0.030 -2.779 1.264 -1.32 -0.37", "O14 -0.360 2.421 -1.394 -1.31 -0.40", "O15 -3.088 -2.513 -1.442 -1.29 -0.59", "O16 -3.452 0.345 1.759 -1.32 -0.08", "Hf17 -1.334 3.668 -0.083 +2.66 -0.25", "Hf18 -3.993 -3.726 -0.076 +2.66 -0.34", "Zr19 -4.300 -1.369 -2.610 +2.67 -0.30", "O20 -5.635 -2.728 -1.318 -1.34 -0.23"]}, "references": {"Ga_Hf(-1)": "One Ga lies on a 7-fold site of Hf, with 6 O at 1.95 to 2.25 Å.", "Ti_Hf(0)": "One Ti lies on a 7-fold site of Hf, with 7 O at 1.87 to 2.41 Å."}, "primitive_cell_Å": ["0.0000 5.0511 0.0000", "-0.0077 0.0000 5.0781", "5.2654 0.0000 -0.0080"], "supercell_matrix": [[-2, 1, -1], [1, -2, -1], [-1, -2, 1]], "nearest_image_Å": 12.5}, "run_times": ["r²SCAN relaxation in VASP, with core levels and a triplet's single point, 3 runs (144 atoms): 773 to 1,878 s each on 16 vCPUs (AMD EPYC, Intel Xeon).", "r²SCAN relaxation of the perfect cell in VASP, with core levels (144 atoms): 273 s on 16 vCPUs (Intel Xeon).", "r²SCAN single point in VASP, and its Bader charges in critic2, 4 runs (144 atoms): 282 to 500 s each on 16 vCPUs (AMD EPYC, Intel Xeon).", "r²SCAN single points without a core hole and with each, in VASP, from a semilocal warm-up, 4 runs (144 atoms): 418 to 1,214 s each on 16 vCPUs (AMD EPYC, Intel Xeon).", "HSE06 single point without a core hole, in VASP, from a semilocal warm-up, 4 runs (144 atoms): 1,394 to 1,814 s each on 16 vCPUs (AMD EPYC, Intel Xeon).", "HSE06 single point with a core hole, in VASP, from a semilocal warm-up, 9 runs (144 atoms): 1,121 to 15,151 s each on 16 vCPUs (AMD EPYC, Intel Xeon).", "PBEsol single points without a core hole and with each, in VASP, from a semilocal warm-up, 4 runs (144 atoms): 339 to 1,351 s each on 16 vCPUs (AMD EPYC, Intel Xeon).", "PBEsol single point without a core hole, in VASP, from a semilocal warm-up (144 atoms): 182 s on 16 vCPUs (AMD EPYC)."]}